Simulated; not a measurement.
{"formula": "K(H2S)(SH)", "space_group": "Cmc2_1", "property": "spin–orbit splittings at the band edges", "method": {"name": "r²SCAN with spin–orbit coupling", "program": "dft", "known_error": "In our tests on 11 semiconductors with no atom heavier than tellurium, r²SCAN's split-off energies were typically 5% under the measured ones (in Carrier and Wei, arXiv:cond-mat/0403409), while its gaps are usually too narrow, and its spin splittings have had only one test against measurement (Sakano et al., arXiv:1205.3005)."}, "notes": ["The bands, and so the gap, were made self-consistent with spin–orbit coupling, with no atom moved.", "Coordinates of k are in the reciprocal axes of the conventional cell.", "The remaining notes are on the crystal's structure and ground state.", "The gap in r²SCAN+rVV10 is typically 20 to 30% too narrow, by our tests."], "caution": "The crystal's structure or ground state is in some doubt; see the notes after the results.", "values": {"r²SCAN_gap_without_the_coupling_eV": 4.18, "r²SCAN_gap_with_the_coupling_eV": 4.17, "valence_top_at": "Γ", "conduction_bottom_at": "near k = (0.37, 1, 0.33)", "valence_spin_splitting_meV": 0, "valence_spin_splitting_coefficient_α_eV_Å": "under 0.05", "conduction_spin_splitting_meV": 1}, "structure": {"cell": {"a": 5.821, "b": 12.143, "c": 5.707}, "sites": [["K", "4a", 0, 0.2361, 0], ["H", "4a", 0, 0.4681, 0.3401], ["H", "8b", 0.1699, 0.0143, 0.5262], ["S", "4a", 0, 0.0911, 0.5086], ["S", "4a", 0, 0.3808, 0.4875]], "relaxed_in": "r²SCAN+rVV10", "starting_structure": "a calculated one, made by putting other elements into a structure from the Materials Project or the Crystallography Open Database and relaxing it with the learned potential PET-OMat"}, "ground_state": {"method": "r²SCAN+rVV10", "program": "dft", "energy_above_hull_meV_per_atom": 28, "magnetic_order": "none"}, "notes_on_the_results": {"notes": ["Without the coupling, neither edge is a threefold level that lies clear of the other bands, so no split-off energy is given.", "Spins at the valence edge: the band's two branches lie within 1 meV of each other. Near Γ they have no splitting that is linear in k, or one with a coefficient under 0.05 eV Å. The fit gives about 0.011, which is too small to be resolved here.", "Spins at the conduction edge: the band's two branches lie within 1 meV of each other. The edge is a valley away from the k-points at which time reversal makes them meet, so it has no linear coefficient.", "The remaining notes are on the crystal's structure and ground state.", "The crystal's relaxation moved far from the starting structure."]}, "run_times": {"this_property": ["r²SCAN single point, 2 runs (12 atoms): 7 s (48 k-points) and 20 s (200 k-points) on 4 vCPUs (Intel Xeon).", "r²SCAN single point with band energies, 2 runs (12 atoms, 48 k-points): 10 s (bands at 14 k-points) and 17 s (bands at 59 k-points) on 4 vCPUs (Intel Xeon).", "r²SCAN+SOC single point with band energies (12 atoms, 48 k-points, with a search for the band edges over many further k-points): 21 s on 16 vCPUs (Intel Xeon).", "Together these used 9.2 vCPU-minutes."]}}